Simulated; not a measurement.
{"series": "Bi in the voids of amorphous Ti–Si–N with 43 to 50% N", "what_changes": "the share of Si", "about": "These values are gathered from the members' own records, and the series may have further members that aren't given here. A pair of members is compared in the methods that have both. The methods disagree on it if two put it in opposite orders, each by more than any stated margin, and it's otherwise too close to tell if one is within that margin. Signs are counted likewise. A percentage is null where the mean size is within the margin. Agreement between methods doesn't show that they're right.", "quantities": [{"quantity": "the mean solution energy of an extra atom that was put into a void, against its element, in eV", "methods_and_checks": ["Plane-wave PAW DFT, on paths that a learned potential proposed, in cells of 100 to 120 atoms that learned potentials quenched. The other methods are single points on them, and PBEsol's and RPBE's are scaled to their own volumes. This missed its check. It rests on three loose measurements of Cu's activation energy, with a mark of 25% on average. The last probably includes the energy of solution, and our mean top over the element is 58% under it. We found no value that we could use for amorphous Ta–N, Ta–Si–N, Ti–Si–N, W–N or a carbide. In 32 scored cases in metallic glasses the same barrier was on average 53% off, and too low in all. So these single hops' barriers and rates shouldn't be taken for those of long-range diffusion. No solution energy was checked. Sites differ, so in nitrides and carbides a case's mean solution energy has a standard error of about 0.24 eV (34% of its typical size), and its mean barrier one of 0.23 eV (18%). In other hosts those are 0.16 eV (26%) and 0.18 eV (16%)."], "members": [{"member": "amorphous TiN", "note": "In 1 of 4 places it took a host atom's site. Its record has doubts on 3 of 4 places.", "r²SCAN": 2.24, "PBEsol": 1.82, "RPBE": 2.37}, {"member": "amorphous Ti₄₂Si₈N₅₀", "note": "Its record has doubts on 1 of 6 places.", "PBEsol": 0.51, "RPBE": 1.29}, {"member": "amorphous Ti₃₅Si₂₂N₄₃"}]}, {"quantity": "the mean barrier of the lowest single hop that was found from where it came to rest, in eV", "methods_and_checks": ["Plane-wave PAW DFT, on paths that a learned potential proposed, in cells of 100 to 120 atoms that learned potentials quenched. The other methods are single points on them, and PBEsol's and RPBE's are scaled to their own volumes. This missed its check. It rests on three loose measurements of Cu's activation energy, with a mark of 25% on average. The last probably includes the energy of solution, and our mean top over the element is 58% under it. We found no value that we could use for amorphous Ta–N, Ta–Si–N, Ti–Si–N, W–N or a carbide. In 32 scored cases in metallic glasses the same barrier was on average 53% off, and too low in all. So these single hops' barriers and rates shouldn't be taken for those of long-range diffusion. No solution energy was checked. Sites differ, so in nitrides and carbides a case's mean solution energy has a standard error of about 0.24 eV (34% of its typical size), and its mean barrier one of 0.23 eV (18%). In other hosts those are 0.16 eV (26%) and 0.18 eV (16%)."], "members": [{"member": "amorphous TiN", "note": "In 1 of 4 places it took a host atom's site. Its record has doubts on 3 of 4 places.", "r²SCAN": 2.29, "PBEsol": 2.19, "RPBE": 2.04}, {"member": "amorphous Ti₄₂Si₈N₅₀", "note": "Its record has doubts on 1 of 6 places.", "r²SCAN": 3.03, "PBEsol": 2.8, "RPBE": 2.68}, {"member": "amorphous Ti₃₅Si₂₂N₄₃"}]}, {"quantity": "the mean energy at that hop's top, against the guest's element, in eV", "methods_and_checks": ["Plane-wave PAW DFT, on paths that a learned potential proposed, in cells of 100 to 120 atoms that learned potentials quenched. The other methods are single points on them, and PBEsol's and RPBE's are scaled to their own volumes. This missed its check. It rests on three loose measurements of Cu's activation energy, with a mark of 25% on average. The last probably includes the energy of solution, and our mean top over the element is 58% under it. We found no value that we could use for amorphous Ta–N, Ta–Si–N, Ti–Si–N, W–N or a carbide. In 32 scored cases in metallic glasses the same barrier was on average 53% off, and too low in all. So these single hops' barriers and rates shouldn't be taken for those of long-range diffusion. No solution energy was checked. Sites differ, so in nitrides and carbides a case's mean solution energy has a standard error of about 0.24 eV (34% of its typical size), and its mean barrier one of 0.23 eV (18%). In other hosts those are 0.16 eV (26%) and 0.18 eV (16%)."], "members": [{"member": "amorphous TiN", "note": "In 1 of 4 places it took a host atom's site. Its record has doubts on 3 of 4 places.", "r²SCAN": 4.53, "PBEsol": 4.01, "RPBE": 4.41}, {"member": "amorphous Ti₄₂Si₈N₅₀", "note": "Its record has doubts on 1 of 6 places.", "r²SCAN": 4.05, "PBEsol": 3.32, "RPBE": 3.98}, {"member": "amorphous Ti₃₅Si₂₂N₄₃"}]}]}